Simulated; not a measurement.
{"formula": "Ag2GaAlTe4", "space_group": "I-4", "property": "point defect", "of": {"defect": "Si on Al's site"}, "method": {"name": "HSE06 supercell at one k-point, with the atoms held where r²SCAN+rVV10 left them after a search in PBEsol, and corrected for its size", "program": "VASP 6.6.1, with our DFT code for the band gap and the permittivities, and pydefect 0.10.1 for the correction", "known_error": "Twenty donors' levels were 0.13 eV from measured ones on average, but the eight deeper than 0.1 eV were 0.3 off and the worst 1.2."}, "notes": ["Charges from +1 to −3 were calculated, in a supercell of 48 atoms whose images lie 11.7 Å apart. There, at one mean-value k-point, away from Γ, VASP relaxed 19 defect structures with PBEsol, and then, with r²SCAN+rVV10, the best at each charge that the defect held. A relaxation stops, often at its first step in the second functional, once it is predicted to gain under 4 meV more in the first or 8 meV in the second, and that gain is counted. One that runs out of steps may have up to 50 meV left. The size correction (after Kumagai and Oba) uses a static permittivity of 10.6 to 10.8 by axis.", "The remaining notes are on the crystal's structure and ground state.", "r²SCAN+rVV10 puts Cu's and Ag's filled d levels too high, so such a compound's gap is typically 0.6 to 1.1 eV too narrow, and can close.", "With spin–orbit coupling a gap in r²SCAN+rVV10 is usually too narrow, so it needn't be nearer the real one than the gap without."], "caution": "Some of these results are doubtful; see the notes after them.", "structure": {"cell": {"a": 6.339, "c": 12.021}, "sites": [["Ag", "2a", 0, 0, 0], ["Ag", "2c", 0, 0.5, 0.25], ["Ga", "2b", 0, 0, 0.5], ["Al", "2d", 0, 0.5, 0.75], ["Te", "8g", 0.2305, 0.25, 0.6254]], "relaxed_in": "r²SCAN+rVV10", "starting_structure": "a calculated one from the Open Quantum Materials Database"}, "values": {"host_band_gap_eV": 1.64, "stable_charges": [1, -1], "further_charges_may_be_stable": true, "transition_levels": [{"charges": "+1/-1", "above_valence_band_eV": 1.33, "below_conduction_band_eV": 0.31}]}, "ground_state": {"method": "r²SCAN+rVV10", "program": "our DFT code", "energy_above_hull_meV_per_atom": 1, "magnetic_order": "none"}, "notes_on_the_results": {"notes": ["VASP then ran HSE06 on four of the defect's structures and on the perfect cell, with the atoms held. Those are the states that were stable in r²SCAN or might become so, and the hybrid hasn't tested any other charge. The valence-band top is the perfect cell's highest level, moved by r²SCAN's step from its k-point to the true top, and the gap of 1.6 eV is HSE06's by our DFT code. These values leave out spin–orbit coupling, which narrows the ground state's gap by 0.17 eV.", "As the Fermi level rises through the gap, the defect's charge goes from +1 to −1. (+1/−1) lies 1.33 eV above the valence-band top and 0.31 eV below the conduction-band bottom. It takes more than one electron at once, but there the charge 0 lies 0.06 eV higher, so near that a negative U isn't shown.", "Counting from the valence-band top, the study from r²SCAN+rVV10's energies, in the same gap, has (+1/−1) at 1.22 eV.", "At a charge of +1, it has 4 Te at 2.56 Å, where Al had 4 Te at 2.62 Å. At a charge of −1, it has 2 Ag at 2.68 to 2.99 Å and 3 Te at 2.69 to 2.72 Å, where Al had 4 Te at 2.62 Å (of which 1 Te is now 4.34 Å away), and lies 2.0 Å off the site.", "At a charge of −1 it has moved so far that it is really an interstitial beside a vacancy. Only the nearest neighbours are listed, so longer bonds may be left out."]}, "run_times": {"this_property": ["Our DFT code, r²SCAN single point, 2 runs (8 atoms): 11 s (36 k-points) and 14 s (144 k-points) on 4 vCPUs.", "Our DFT code, r²SCAN single point with band energies, 3 runs (8 atoms): from 9 s (75 k-points, bands at 4 k-points) to 19 s (36 k-points, bands at 62 k-points) on 4 vCPUs (AMD EPYC), summing to 39 s.", "Our DFT code, HSE06 single point with band energies (8 atoms, 75 k-points, bands at 4 k-points): 2.1 min on 16 vCPUs (AMD EPYC).", "Our DFT code, r²SCAN DFPT Γ-point phonons, permittivity and Born charges with their ground state (8 atoms, 5×5×5 k-mesh, 7×7×7 k-mesh for the density and further k-points of its own for the field's response): 86 s on 16 vCPUs (AMD EPYC).", "pydefect, finite-size charge corrections, 27 runs: 2 to 3 s each on 4 vCPUs, summing to 58 s.", "Its runs, timed or not, include those on the perfect crystal, and the semilocal search for the defect's structures."]}}